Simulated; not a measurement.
{"formula": "MgZr2Rh2", "space_group": "Immm", "property": "electric field gradients and quadrupole couplings", "method": {"name": "r²SCAN", "program": "dft", "known_error": "In our tests on 74 crystals, 83 quadrupole couplings of various elements lay typically 10% from the measured ones, and within 25% four times in five, though small ones can be far off."}, "notes": ["The gradients are for atoms at rest. Vzz is the tensor's principal value of largest size. A coupling is the size of eQVzz/h, for the isotope's tabulated quadrupole moment Q (Stone, IAEA, INDC(NDS)-0833, 2021)."], "caution": "Some of these results are doubtful; see the notes after them.", "structure": {"cell": {"a": 4.367, "b": 5.658, "c": 7.433}, "sites": [["Mg", "2a", 0, 0, 0], ["Zr", "4j", 0.5, 0, 0.2989], ["Rh", "4h", 0, 0.2337, 0.5]], "relaxed_in": "r²SCAN", "starting_structure": "a calculated one from the Alexandria database"}, "values": {"sites": {"Mg": {"Vzz_1e21_V_per_m2": 2.89, "asymmetry": 0.67, "Vzz_axis": "along c", "isotope": "25Mg", "quadrupole_coupling_size_MHz": 13.9, "highest_NQR_line_MHz": 3.88}, "Zr": {"Vzz_1e21_V_per_m2": -0.51, "asymmetry": 0.52, "isotope": "91Zr", "quadrupole_coupling_size_MHz": 2.17, "highest_NQR_line_MHz": 0.62}, "Rh": {"Vzz_1e21_V_per_m2": 11.1, "asymmetry": 0.52}}}, "ground_state": {"method": "r²SCAN", "program": "dft", "energy_above_hull_meV_per_atom": 52, "magnetic_order": "none"}, "notes_on_the_results": {"notes": ["At Zr and Rh, a coarser mesh of k-points may change the gradient by up to a quarter, or by 0.04 × 10²¹ V/m² where it is small."]}, "run_times": {"this_property": ["r²SCAN single point with electric field gradients (5 atoms, 4,800 k-points): 21 s on 16 vCPUs (Intel Xeon).", "r²SCAN single point with electric field gradients (5 atoms, 2,025 k-points): 37 s on 4 vCPUs (Intel Xeon).", "Together these used 8.1 vCPU-minutes."]}}